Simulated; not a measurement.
{"series": "On α-cristobalite SiO₂(101) with 4.9 F per nm², a reagent hands one acac to one Si atom, and leaves with one of the surface's halogen atoms", "what_changes": "the reagent", "about": "These values are gathered from the members' own records, and the series may have further members that aren't given here. A pair of members is compared in the methods that have both. The methods disagree on it if two put it in opposite orders, each by more than any stated margin, and it's otherwise too close to tell if one is within that margin. Signs are counted likewise. A percentage is null where the mean size is within the margin. Agreement between methods doesn't show that they're right.", "quantities": [{"quantity": "the adsorption energy, in eV", "methods_and_checks": [{"for": ["Hacac"], "about": "A model of a step in thermal atomic layer etching. Materials and reagents are varied systematically, so this pair needn't be a known or workable etch. A star marks what is bound to the surface. Each gas is the one written molecule, though some would condense or form dimers, as those of Al and Ga do strongly. Plane-wave PAW DFT on slabs in the DFT code, with no zero-point terms. A learned potential proposed the structures, r²SCAN+rVV10 converged them, and any other method is a single point on those. This sort missed our check against the temperatures at which chlorosilanes begin to exchange Cl for F on fluoride powders, which tests only an order. Over 14 cases, the path's highest point over the free reagent in r²SCAN+rVV10 put 16 of 22 like pairs (73%) in the measured order, where the mark was 75% and chance gives 50%. No other reagent or sort of surface was tested. Si(CH₃)₄, which doesn't react, lay above SiCl₄ on 5 of the 5 fluorides that have both values, where the mark was 5 of 6. No single step's measured barrier was found. RPBE has no dispersion term, so can put a state that dispersion binds, as it does a large adsorbed molecule, far too high. The methods' agreement is therefore also counted without it. A value “on a cluster” is a hybrid's on the slab, corrected to the named method on a cluster that is cut from it, and so isn't independent of that hybrid's. A search with twice the effort and another seed led DFT to a highest saddle or a product over 0.1 eV lower in 8 of 28 repeated cases (by up to 1.19 eV), and to another sort of outcome in 3. On bare oxides alone, it found a lower one in 4 of 7. "}, {"for": ["Zn(acac)₂"], "about": "A model of a step in thermal atomic layer etching. Materials and reagents are varied systematically, so this pair needn't be a known or workable etch. A star marks what is bound to the surface. Each gas is the one written molecule, though some would condense or form dimers, as those of Al and Ga do strongly. Plane-wave PAW DFT on slabs in the DFT code, with no zero-point terms. A learned potential proposed the structures, r²SCAN+rVV10 converged them, and any other method is a single point on those. This sort missed our check against the temperatures at which chlorosilanes begin to exchange Cl for F on fluoride powders, which tests only an order. Over 14 cases, the path's highest point over the free reagent in r²SCAN+rVV10 put 16 of 22 like pairs (73%) in the measured order, where the mark was 75% and chance gives 50%. No other reagent or sort of surface was tested. Si(CH₃)₄, which doesn't react, lay above SiCl₄ on 5 of the 5 fluorides that have both values, where the mark was 5 of 6. No single step's measured barrier was found. RPBE has no dispersion term, so can put a state that dispersion binds, as it does a large adsorbed molecule, far too high. The methods' agreement is therefore also counted without it. A search with twice the effort and another seed led DFT to a highest saddle or a product over 0.1 eV lower in 8 of 28 repeated cases (by up to 1.19 eV), and to another sort of outcome in 3. On bare oxides alone, it found a lower one in 4 of 7. "}], "members": [{"member": "Hacac", "note": "F* + Hacac → acac* + HF. acac is acetylacetonate. Its own record lists a doubt.", "r²SCAN+rVV10": -0.56, "CCSD(T) on a cluster": -0.56, "HSE06-D3(BJ)": -0.52, "rev-vdW-DF2": -0.45, "RPBE": 0.21, "ωB97M-V": -0.56}, {"member": "Zn(acac)₂", "note": "F* + Zn(acac)₂ → acac* + ZnF(acac). acac is acetylacetonate.", "r²SCAN+rVV10": -0.6, "HSE06-D3(BJ)": -0.64, "rev-vdW-DF2": -0.46, "RPBE": 0.53, "ωB97M-V": -0.62}], "agreement": {"margin": 0.03, "all methods but CCSD(T) on a cluster and RPBE": {"on_each_member's_sign": {"agree": 2, "disagree": 0}, "on_each_pair's_order": {"agree": 0, "disagree": 0, "too_close_to_tell": 1}}, "all methods": {"on_each_member's_sign": {"agree": 0, "disagree": 2}, "on_each_pair's_order": {"agree": 0, "disagree": 1}}, "HSE06-D3(BJ) against r²SCAN+rVV10": {"on_each_member's_sign": {"agree": 2, "disagree": 0}, "on_each_pair's_order": {"agree": 1, "disagree": 0}, "mean_difference": 0.0, "mean_absolute_difference_as_percent_of_the_mean_size": 6.9, "mean_absolute_difference_in_changes_between_members_as_percent_of_their_mean_size": 200.0}, "rev-vdW-DF2 against r²SCAN+rVV10": {"on_each_member's_sign": {"agree": 2, "disagree": 0}, "on_each_pair's_order": {"agree": 0, "disagree": 0, "too_close_to_tell": 1}, "mean_difference": 0.125, "mean_absolute_difference_as_percent_of_the_mean_size": 21.6, "mean_absolute_difference_in_changes_between_members_as_percent_of_their_mean_size": 75.0}, "ωB97M-V against r²SCAN+rVV10": {"on_each_member's_sign": {"agree": 2, "disagree": 0}, "on_each_pair's_order": {"agree": 1, "disagree": 0}, "mean_difference": -0.01, "mean_absolute_difference_as_percent_of_the_mean_size": 1.7, "mean_absolute_difference_in_changes_between_members_as_percent_of_their_mean_size": 50.0}, "RPBE against r²SCAN+rVV10": {"on_each_member's_sign": {"agree": 0, "disagree": 2}, "on_each_pair's_order": {"agree": 0, "disagree": 1}, "mean_difference": 0.95, "mean_absolute_difference_as_percent_of_the_mean_size": 163.8, "mean_absolute_difference_in_changes_between_members_as_percent_of_their_mean_size": 900.0}}}, {"quantity": "the reaction energy, in eV", "methods_and_checks": [{"for": ["Hacac"], "about": "A model of a step in thermal atomic layer etching. Materials and reagents are varied systematically, so this pair needn't be a known or workable etch. A star marks what is bound to the surface. Each gas is the one written molecule, though some would condense or form dimers, as those of Al and Ga do strongly. Plane-wave PAW DFT on slabs in the DFT code, with no zero-point terms. A learned potential proposed the structures, r²SCAN+rVV10 converged them, and any other method is a single point on those. This sort missed our check against the temperatures at which chlorosilanes begin to exchange Cl for F on fluoride powders, which tests only an order. Over 14 cases, the path's highest point over the free reagent in r²SCAN+rVV10 put 16 of 22 like pairs (73%) in the measured order, where the mark was 75% and chance gives 50%. No other reagent or sort of surface was tested. Si(CH₃)₄, which doesn't react, lay above SiCl₄ on 5 of the 5 fluorides that have both values, where the mark was 5 of 6. No single step's measured barrier was found. RPBE has no dispersion term, so can put a state that dispersion binds, as it does a large adsorbed molecule, far too high. The methods' agreement is therefore also counted without it. A value “on a cluster” is a hybrid's on the slab, corrected to the named method on a cluster that is cut from it, and so isn't independent of that hybrid's. A search with twice the effort and another seed led DFT to a highest saddle or a product over 0.1 eV lower in 8 of 28 repeated cases (by up to 1.19 eV), and to another sort of outcome in 3. On bare oxides alone, it found a lower one in 4 of 7. "}, {"for": ["Zn(acac)₂"], "about": "A model of a step in thermal atomic layer etching. Materials and reagents are varied systematically, so this pair needn't be a known or workable etch. A star marks what is bound to the surface. Each gas is the one written molecule, though some would condense or form dimers, as those of Al and Ga do strongly. Plane-wave PAW DFT on slabs in the DFT code, with no zero-point terms. A learned potential proposed the structures, r²SCAN+rVV10 converged them, and any other method is a single point on those. This sort missed our check against the temperatures at which chlorosilanes begin to exchange Cl for F on fluoride powders, which tests only an order. Over 14 cases, the path's highest point over the free reagent in r²SCAN+rVV10 put 16 of 22 like pairs (73%) in the measured order, where the mark was 75% and chance gives 50%. No other reagent or sort of surface was tested. Si(CH₃)₄, which doesn't react, lay above SiCl₄ on 5 of the 5 fluorides that have both values, where the mark was 5 of 6. No single step's measured barrier was found. RPBE has no dispersion term, so can put a state that dispersion binds, as it does a large adsorbed molecule, far too high. The methods' agreement is therefore also counted without it. A search with twice the effort and another seed led DFT to a highest saddle or a product over 0.1 eV lower in 8 of 28 repeated cases (by up to 1.19 eV), and to another sort of outcome in 3. On bare oxides alone, it found a lower one in 4 of 7. "}], "members": [{"member": "Hacac", "note": "F* + Hacac → acac* + HF. acac is acetylacetonate. The surface after is in the lowest form that was found with the ligand on that atom, and not the path's own. Its own record lists a doubt.", "r²SCAN+rVV10": 0.46, "rev-vdW-DF2": 0.48, "RPBE": 1.16, "HSE06-D3(BJ)": 0.4, "ωB97M-V": 0.33}, {"member": "Zn(acac)₂", "note": "F* + Zn(acac)₂ → acac* + ZnF(acac). acac is acetylacetonate.", "r²SCAN+rVV10": 1.02, "HSE06-D3(BJ)": 0.94, "rev-vdW-DF2": 0.89, "RPBE": 1.42, "ωB97M-V": 0.9}], "agreement": {"margin": 0.03, "all methods but RPBE": {"on_each_member's_sign": {"agree": 2, "disagree": 0}, "on_each_pair's_order": {"agree": 1, "disagree": 0}}, "all methods": {"on_each_member's_sign": {"agree": 2, "disagree": 0}, "on_each_pair's_order": {"agree": 1, "disagree": 0}}, "rev-vdW-DF2 against r²SCAN+rVV10": {"on_each_member's_sign": {"agree": 2, "disagree": 0}, "on_each_pair's_order": {"agree": 1, "disagree": 0}, "mean_difference": -0.055, "mean_absolute_difference_as_percent_of_the_mean_size": 10.1, "mean_absolute_difference_in_changes_between_members_as_percent_of_their_mean_size": 26.8}, "HSE06-D3(BJ) against r²SCAN+rVV10": {"on_each_member's_sign": {"agree": 2, "disagree": 0}, "on_each_pair's_order": {"agree": 1, "disagree": 0}, "mean_difference": -0.07, "mean_absolute_difference_as_percent_of_the_mean_size": 9.5, "mean_absolute_difference_in_changes_between_members_as_percent_of_their_mean_size": 3.6}, "ωB97M-V against r²SCAN+rVV10": {"on_each_member's_sign": {"agree": 2, "disagree": 0}, "on_each_pair's_order": {"agree": 1, "disagree": 0}, "mean_difference": -0.125, "mean_absolute_difference_as_percent_of_the_mean_size": 16.9, "mean_absolute_difference_in_changes_between_members_as_percent_of_their_mean_size": 1.8}, "RPBE against r²SCAN+rVV10": {"on_each_member's_sign": {"agree": 2, "disagree": 0}, "on_each_pair's_order": {"agree": 1, "disagree": 0}, "mean_difference": 0.55, "mean_absolute_difference_as_percent_of_the_mean_size": 74.3, "mean_absolute_difference_in_changes_between_members_as_percent_of_their_mean_size": 53.6}}}]}